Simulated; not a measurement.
{"formula": "Ba2BiFeS5", "space_group": "Pnma", "property": "band gap", "method": {"name": "HSE06, without phonons or spin–orbit coupling, but for the values that name the coupling", "program": "dft", "known_error": "In our tests on 44 magnetic insulators of 3d metals, HSE06 missed the measured gap, mostly an edge of absorption, by 0.7 eV on average, and was usually too wide."}, "notes": ["Whether the gap is direct is judged in the zone of the magnetic cell, which is twice as large as the crystal's primitive cell and folds its bands.", "HSE06 can open a false gap in a magnetic chalcogenide, pnictide or intermetallic compound of V, Cr, Fe, Co or Ni that is really a metal, or make a real gap far too wide: in one of our tests three times the measured one.", "That is with the moments along c, and is only an estimate, since a magnet's band edges may be other states in the two methods.", "The remaining notes are on the crystal's structure and ground state.", "r²SCAN+rVV10 can choose the wrong magnetic order, or give one to a crystal that really has none."], "values": {"band_gap_eV": 2.18, "gap_type": "indirect", "least_direct_gap_eV": 2.25, "band_gap_with_spin_orbit_eV": 2.1}, "measured": ["Measured: band gap 1.28 eV (orthorhombic Pnma, powder, UV-vis-NIR absorption)."], "structure": {"cell": {"a": 12.099, "b": 8.896, "c": 8.831}, "sites": [["Ba", "8d", 0.1773, 0.0098, 0.1138], ["Bi", "4c", 0.4855, 0.25, 0.9625], ["Fe", "4c", 0.4048, 0.25, 0.3265], ["S", "4c", 0.0043, 0.25, 0.9651], ["S", "4c", 0.2243, 0.25, 0.3819], ["S", "4c", 0.2857, 0.25, 0.8695], ["S", "8d", 0.0549, 0.5466, 0.6809]], "relaxed_in": "r²SCAN+rVV10", "starting_structure": "a measured one from the Crystallography Open Database"}, "ground_state": {"method": "r²SCAN+rVV10", "program": "dft", "energy_above_hull_meV_per_atom": 0, "band_gap_eV": 1.31, "band_gap_with_spin_orbit_eV": 1.23, "magnetic_order": "antiferromagnetic"}, "notes_on_the_results": {"notes": ["The gap with spin–orbit coupling is HSE06's, less the 0.08 eV that the coupling takes from the gap in r²SCAN+rVV10 on this structure."]}, "run_times": {"this_property": ["HSE06 single point with band energies (72 atoms, 2 k-points, bands at 2 k-points, spin-polarised): 3.4 min on 32 vCPUs (AMD EPYC)."]}}